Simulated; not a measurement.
{"formula": "HfO2", "space_group": "P4_2/nmc", "property": "point defect", "of": {"defect": "N on O's site"}, "method": {"name": "r²SCAN supercell at one k-point, searched from several starting structures in PBEsol, relaxed in VASP, given its energies by single points in our DFT code, corrected for its size, and set against HSE06's band edges, with VASP's changes of energy in a larger supercell of 144 atoms", "program": "VASP 6.6.1 for the supercells' structures, with our DFT code for their energies, our DFT code for the band edges and the permittivity, and pydefect 0.10.1 for the correction", "known_error": "Twenty-four acceptors' levels were 0.26 eV from measured ones on average, and mostly too deep; formation energies were 0.5 eV off for Schottky and Frenkel pairs, nearly all in halides, and a like calculation of neutral oxygen vacancies was 0.8 eV off; those tests had no larger supercell, with which 21 acceptors' error fell from 0.22 to 0.16 eV. All those tests but the oxygen vacancies' had VASP's energies for the supercells, and not our DFT code's. The cells weren't relaxed again in our DFT code, which would usually change the energies only slightly."}, "notes": ["Charges from +3 to −1 were calculated, in a supercell of 60 atoms whose images lie 9.5 Å apart. There, at one mean-value k-point, away from Γ, VASP relaxed 25 defect structures with PBEsol, and then, with r²SCAN, the best at each charge that the defect held. A relaxation stops, often at its first step in the second functional, once it is predicted to gain under 4 meV more in the first or 8 meV in the second, and that gain is counted. One that runs out of steps may have up to 50 meV left. The size correction (after Kumagai and Oba) uses a static permittivity of 17 to 174 by axis.", "No charge more positive than +3 was calculated, though it may reach one, so a level may be missing, and the formation energy too high. Only the nearest neighbours are listed, so longer bonds may be left out. HSE06 often makes so wide a gap too narrow, by a few tenths of an eV or, in the widest, by over 2 eV, so levels may lie further from one edge or both than is given, and one just inside the true gap may be missed. The edges' error also passes into the formation energies of charged states, and of those with a shallow or localised carrier.", "The remaining notes are on the crystal's structure and ground state.", "The gap in r²SCAN is typically 20 to 30% too narrow, by our tests."], "values": {"host_band_gap_eV": 6.37, "stable_charges": [3, 1, -1], "further_charges_may_be_stable": true, "transition_levels": [{"charges": "+3/+1", "above_valence_band_eV": 1.98, "below_conduction_band_eV": 4.39}, {"charges": "+1/-1", "above_valence_band_eV": 2.31, "below_conduction_band_eV": 4.06}], "formation_energy_with_fermi_level_at_valence_band_top_eV": {"+3": -4.2, "+2": -2.15, "+1": -0.25, "0": 2.63, "-1": 4.37}, "formation_energy_with_fermi_level_in_mid_gap_eV": 1.19, "growth_for_these_energies": {"favours_the_defect": "most", "chemical_potentials_from_elements_at_0_K_eV": {"N": -1.03, "O": -3.98}, "in_equilibrium_with": ["N₂ gas at 1000 K and 1 bar", "solid Hf₃O₃N₂ from our own calculations"]}}, "structure": {"origin_choice": 2, "cell": {"a": 3.577, "c": 5.203}, "sites": [["Hf", "2a", 0.75, 0.25, 0.75], ["O", "4d", 0.25, 0.25, 0.0539]], "relaxed_in": "r²SCAN", "starting_structure": "a calculated one from the Materials Project"}, "ground_state": {"method": "r²SCAN", "program": "our DFT code", "energy_above_hull_meV_per_atom": 48, "magnetic_order": "none"}, "notes_on_the_results": {"notes": ["Aligned by the mean electrostatic potential, HSE06's valence-band top lies 0.68 eV below r²SCAN's, and its conduction-band bottom 0.44 eV above r²SCAN's, whose gap is 5.25 eV with the supercell's settings. These values leave out spin–orbit coupling, which hardly changes the ground state's gap. Unless it is said below, a deep level stays put while those edges move, so its depth changes by that edge's shift.", "The formation energies and levels are from single points in our DFT code with r²SCAN, at the same k-point, on the structures that VASP relaxed: the perfect cell's and the defect's at charges of +3, +2, +1, 0 and −1. The elements' energies are our DFT code's too, as the chemical potentials are. The structures, the spins, the orbitals that decide which states count and the changes in the larger supercell are VASP's. So are r²SCAN's own gap and band edges above.", "With r²SCAN, VASP also relaxed the states that are stable or nearly so in a larger supercell, of 144 atoms whose images lie 12.6 Å apart, and corrected them likewise. That changed their energies by −0.11 eV at +3, −0.16 eV at +2, −0.15 eV at +1, −0.10 eV at 0 and −0.04 eV at −1. The results include those changes, while the structures and any other state's energy are the first cell's. Counting from the valence-band top, the first cell alone gave (+3/+1) at 2.00 eV; (+1/−1) at 2.25 eV.", "The level (+3/+1) takes more than one electron at once, but there the charge +2 lies 0.07 eV higher, so near that a negative U isn't shown. The level (+1/−1) takes more than one electron at once (negative U), and there the charge 0 lies 0.56 eV higher.", "At a charge of −1, it has 4 Hf at 2.04 to 2.24 Å, where O had 4 Hf at 2.06 to 2.39 Å. At a charge of +1, it has 1 O at 1.47 Å and 4 Hf at 2.08 to 2.54 Å, where O had 4 Hf at 2.06 to 2.39 Å, and one O atom has moved 1.1 Å towards the defect's site. At a charge of +3, it has 2 O at 1.42 to 1.45 Å and 2 Hf at 2.10 to 2.24 Å, where O had 4 Hf at 2.06 to 2.39 Å (of which 2 Hf are now 3.32 to 3.62 Å away), and lies 1.5 Å off the site, and one O atom has moved 0.9 Å towards the defect's site.", "N₂ and O₂ are taken as no richer than at 1000 K and 1 bar, and all else is at 0 K. With the Fermi level less than 1.40 eV above the valence-band top, or less than 2.00 eV below the conduction-band bottom, its energy is below zero, so it would form until it had pushed the Fermi level back.", "The remaining notes are on the crystal's structure and ground state.", "The crystal lies 48 meV per atom above another structure of this formula, a measured one (COD 1528988) in space group P2_1/c."]}, "run_times": {"this_property": ["Our DFT code, r²SCAN single point, 7 runs: from 5 s (6 atoms, 150 k-points) to 44 s (60 atoms, 1 k-point, charged cell) on 4 vCPUs, summing to 2.6 min.", "Our DFT code, HSE06 single point with band energies (6 atoms, 72 k-points, bands at 3 k-points): 16 s on 16 vCPUs (AMD EPYC).", "Our DFT code, r²SCAN single point with band energies (6 atoms, 256 k-points, bands at 4 k-points): 7 s on 4 vCPUs (AMD EPYC).", "Our DFT code, r²SCAN DFPT Γ-point phonons, permittivity and Born charges with their ground state (6 atoms, 150 k-points, further k-points of its own for the field's response): 28 s on 4 vCPUs (AMD EPYC).", "pydefect, finite-size charge corrections, 29 runs: 2 to 4 s each on 4 vCPUs, summing to 73 s.", "Its runs, timed or not, include those on the perfect crystal, and any on an element, but not those behind its hull of competing phases."]}}